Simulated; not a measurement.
{"formula": "Sc10As3Se3", "space_group": "P-62m", "property": "Bader charges", "method": {"name": "r²SCAN, with Bader's analysis of an all-electron density by linearised augmented plane waves (LAPW), on the structure that was relaxed by PAW", "program": "The DFT code, after a first analysis in the DFT code", "known_error": "LAPW is used since a first analysis by PAW showed a very flat density between the atoms. There a small change of the density can create, remove or multiply the electrons outside the atoms, and the DFT code warns that even a small error or strain can change an atom's charge by over 1 e. We give no figure for LAPW's own error, and these values are for one functional, one volume and one k-mesh, and for its default basis. A larger basis can still change or remove a faint maximum."}, "notes": ["Sites are numbered by element in the order of the structure's list, and are given only where an element's atoms differ by 0.05 e or more.", "A Bader charge is not an oxidation state: in a salt it's usually smaller, and in an alloy it also counts how the atoms share the space.", "Our own script averages the atoms' charges, and gives any maximum of the density on a bond between two like atoms of a non-metal or metalloid to those atoms.", "Electrons between the atoms, as in an electride, count as an atom's unless the density has a maximum there."], "caution": "The crystal's structure or ground state is in some doubt; see the notes after the results.", "values": {"mean_charges_e": {"Sc": 1.19, "As": -2.18, "Se": -1.78}, "charges_of_unlike_sites_e": {"Sc1": 1.31, "Sc2": 1.1, "Sc3": 1.16}, "mean_basin_volumes_Å3": {"Sc": 13.8, "As": 29.5, "Se": 27.4}}, "structure": {"cell": {"a": 8, "c": 5.571}, "sites": [["Sc", "3f", 0.2537, 0, 0], ["Sc", "3g", 0.7456, 0, 0.5], ["Sc", "4h", "1/3", "2/3", 0.249], ["As", "3f", 0.6178, 0, 0], ["Se", "3g", 0.3802, 0, 0.5]], "relaxed_in": "r²SCAN", "starting_structure": "a calculated one from the Alexandria database"}, "ground_state": {"method": "r²SCAN", "program": "dft", "energy_above_hull_meV_per_atom": 105, "magnetic_order": "antiferromagnetic"}, "notes_on_the_results": {"notes": ["LAPW finds no maxima of the density that belong to no atom, but a small change of the density could create some.", "A run by PAW on the same build, with a cutoff of 700 eV, has no electrons outside the atoms, and the same charges within 0.01 e.", "The LAPW run was spin-polarised, and its cell of 32 atoms ended with an absolute magnetisation of 3.54 μB, for the first analysis's 3.50. Its warning lost_moment compares with the moments that it began with.", "The remaining notes are on the crystal's structure and ground state.", "DFT often gives a metal weak moments that the real one lacks, so this one's may not be real."]}, "run_times": {"this_property": ["r²SCAN single point with Bader charges (32 atoms, 240 k-points, spin-polarised): 2.4 min on 16 vCPUs (AMD EPYC).", "r²SCAN all-electron LAPW single point with Bader charges (32 atoms, 240 k-points, spin-polarised): 17 min on 16 vCPUs (Intel Xeon).", "r²SCAN single point with Bader charges (32 atoms, 240 k-points, spin-polarised, 700 eV cutoff): 9.1 min on 4 vCPUs (Intel Xeon).", "Together these used 5.8 vCPU-hours."]}}